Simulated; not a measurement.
{"formula": "Gd2Ti2O7", "space_group": "Fd-3m", "property": "vacancy", "of": {"defect": "Gd vacancy", "charge": 0}, "method": {"name": "r²SCAN supercell, relaxed in a fixed cell", "program": "dft", "known_error": "In 25 pure metals the vacancy's energy was 0.3 eV from the measured one on average and up to 1.1 eV off, and five vacancies other than O's in compounds with a gap were 0.2 to 1.1 eV too low; no alloy or metallic compound was checked, and of magnetic compounds only two oxides, whose O vacancies were 0.3 and 0.9 eV too high."}, "notes": ["It is in an antiferromagnetic supercell of 88 atoms that repeats every 10.2 Å.", "In the compound the chemical potential of Gd is at most its element's, and wherever it is lower, the vacancy costs less by as much.", "Only the neutral defect was calculated, though in a crystal with a gap a charged one may cost less.", "The remaining notes are on the crystal's structure and ground state.", "In a wide-gap oxide of Ti, V, Nb, Ta, Mo or W, the gap in r²SCAN is typically 0 to 15% below the measured edge of absorption, by our tests.", "r²SCAN can choose the wrong magnetic order, or give one to a crystal that really has none."], "caution": "Some of these results are doubtful; see the notes after them.", "values": {"formation_energy_with_its_atom_put_in_its_element_eV": 12.21, "the_same_with_no_atom_moved_eV": 15.0, "element_as": "ferromagnetic hcp Gd (space group P6_3/mmc)", "change_of_net_moment_muB": 6.0}, "structure": {"origin_choice": 2, "cell": {"a": 10.178}, "sites": [["Gd", "16c", 0, 0, 0], ["Ti", "16d", 0.5, 0.5, 0.5], ["O", "8a", 0.125, 0.125, 0.125], ["O", "48f", 0.4225, 0.125, 0.125]], "relaxed_in": "r²SCAN", "starting_structure": "a calculated one from the Materials Project"}, "ground_state": {"method": "r²SCAN", "program": "dft", "energy_above_hull_meV_per_atom": 0, "magnetic_order": "antiferromagnetic"}, "notes_on_the_results": {"notes": ["Relaxing moves the nearest atoms: 8 O by between 0.76 Å inwards and 0.25 Å outwards. That counts only the distance from the site, and the whole move is up to 1.47 Å. The distances that shorten by 0.4 Å or more, to under 3.6 Å, are 1 O–O from 2.63 to 1.33 Å, 1 Gd–O from 4.10 to 3.26 Å, 1 O–Ti from 4.39 to 3.25 Å, 1 O–Ti from 3.79 to 3.38 Å, 1 O–O from 3.63 to 2.84 Å, 1 O–O from 4.28 to 3.19 Å and 1 more, which may include new bonds.", "The crystal's gap in r²SCAN is 3.18 eV, and the vacancy leaves 1.0 empty states in it, about 1.2 eV above the valence band.", "Many real oxides, nitrides and halides trap a hole on one or two anions beside a cation's vacancy, and a functional without exact exchange tends to spread it. So such a vacancy's empty levels may lie much deeper in the gap, and nothing here shows that it is a shallow acceptor.", "A learned potential (PET-OMat) gave DFT its first guess. It also pushed the atoms around this vacancy to look for other minima, and the lowest that it reached in that way led DFT to the form that counts. Such a search can miss a still lower one. Three further starting structures for DFT had a new bond between two of the vacancy's anions. Those gave no clearly lower form. Also relaxed: the same site from a starting structure with bonded anions, 0.57 eV higher (its largest move is O's 1.55 Å and its shortest new contact is O–O at 1.34 Å); the same site from its first guess, 0.93 eV higher (its largest move is O's 0.26 Å); the same site from a starting structure with bonded anions, 1.46 eV higher (its largest move is O's 1.43 Å and its shortest new contact is O–O at 1.31 Å).", "The remaining notes are on the crystal's structure and ground state.", "Learned potentials relaxed some other structures of this formula and put them higher, and DFT didn't calculate them, so one may still be lower."]}, "run_times": {"this_property": ["The learned potential PET-OMat, relaxations of a supercell with a vacancy (87 atoms, 1 defect position): 70 s on 16 vCPUs (Intel Xeon).", "r²SCAN relaxation in a fixed cell, 6 runs (2×2×2 k-mesh, spin-polarised): from 2.0 min (87 atoms, 6 steps) to 6.2 min (87 atoms, 18 steps) on 16 vCPUs (AMD EPYC), summing to 25 min.", "r²SCAN single point, 4 runs (spin-polarised): from 97 s (87 atoms, 2×2×2 k-mesh) to 4.2 min (87 atoms, 3×3×3 k-mesh) on 16 vCPUs, summing to 11 min.", "r²SCAN single point, 2 runs (22 atoms, spin-polarised): 20 s (32 k-points) and 56 s (108 k-points) on 4 vCPUs (Intel Xeon).", "Together these used 10 vCPU-hours.", "Its runs, timed or not, include those on the perfect crystal, but not any shared ones behind its element's energy."]}}